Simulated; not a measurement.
{"formula": "SrCa2FeH8", "space_group": "P-3m1", "property": "effective masses", "method": {"name": "r²SCAN without spin–orbit coupling or phonons, as the bare bands' conductivity masses, averaged over each edge's carriers at 300 K", "program": "The DFT code and BoltzTraP2 26.3.1"}, "notes": ["A carrier's mass is the harmonic mean over directions.", "The distance to the next band is the least at one k-point, among the states within 0.1 eV of the edge.", "Coordinates of k are in the reciprocal axes of the conventional cell.", "The remaining notes are on the crystal's structure and ground state.", "The gap in r²SCAN is typically 20 to 30% too narrow, by our tests."], "caution": "Some of these results are doubtful; see the notes after them.", "values": {"electron_mass_mₑ": 1.3, "electron_density_of_states_mass_mₑ": 2.9, "effective_density_of_conduction_states_at_300_K_per_cm3": 1.2e+20, "conduction_bottom_at": "M", "distance_to_the_next_conduction_band_eV": 0.53, "hole_mass_mₑ": 22, "hole_masses_by_direction_mₑ": {"in the ab plane": 35, "along c": 12}, "hole_density_of_states_mass_mₑ": 39, "effective_density_of_valence_states_at_300_K_per_cm3": 6.1e+21, "valence_top_at": "near k = (0.18, 0.18, 0.5)", "distance_to_the_next_valence_band_eV": 0.0}, "structure": {"cell": {"a": 4.827, "c": 6.814}, "sites": [["Sr", "1a", 0, 0, 0], ["Ca", "2d", "1/3", "2/3", 0.3641], ["Fe", "1b", 0, 0, 0.5], ["H", "2d", "1/3", "2/3", 0.0413], ["H", "6i", 0.1536, 0.8464, 0.639]], "relaxed_in": "r²SCAN", "starting_structure": "a calculated one from the Alexandria database"}, "ground_state": {"method": "r²SCAN", "program": "dft", "energy_above_hull_meV_per_atom": 62, "magnetic_order": "none"}, "notes_on_the_results": {"notes": ["HSE06 puts the valence top at A, so the holes' masses may differ from these."], "on_the_method": {"known_error": "We have no test on bands as narrow as its holes', whose masses depend strongly on the functional, and whose real carriers often hop as small polarons."}}, "run_times": {"this_property": ["r²SCAN single point with band energies, 3 runs (12 atoms, 100 k-points): from 5 s (bands at 4 k-points) to 11 s (bands at 54 k-points) on 4 vCPUs (Intel Xeon), summing to 21 s.", "r²SCAN single point with band energies, 4 runs (12 atoms, 100 k-points): from 5 s (bands at 260 k-points) to 6 s (bands at 320 k-points) on 16 vCPUs (Intel Xeon), summing to 22 s.", "BoltzTraP2, band interpolation and Boltzmann transport (12 atoms, 6 bands, 557 irreducible k-points): 29 s on 4 vCPUs (Intel Xeon).", "Together these used 9.2 vCPU-minutes."]}}